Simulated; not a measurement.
{"material": "amorphous As₁₁Ge₅Se₈₄", "nominal_atomic_percent": {"As": 11.0, "Ge": 5.0, "Se": 84.0}, "how_its_cells_were_made": "A learned potential (a NEP) cooled 6 melts of about 100 atoms (starting temperature 1200 K) at 0.7 K/ps, under 0.3 GPa, and another, PET-MAD, annealed them. VASP, in r²SCAN+rVV10 without spin, then relaxed each glass's atoms and volume at 0 K. The melts were cooled under a load, which was chosen to bring six trial glasses near their measured densities. So fast a quench leaves more disorder than a real glass has, and the composition may really crystallise or unmix.", "cell": "Number 2 of 6. One cell's values scatter about the glass's.", "atoms_in_the_cell": {"As": 10, "Ge": 5, "Se": 82}, "structure": {"method": "A learned potential's quench, last relaxed in r²SCAN+rVV10 by our DFT code.", "cubic_cell_side_angstrom": 14.37, "positions_angstrom": {"As": [[5.34, 4.37, 12.91], [7.07, 13.1, 11.38], [2.13, 4.21, 10.81], [3.67, 2.99, 2.58], [10.94, 2.98, 1.86], [9.0, 13.67, 3.02], [11.41, 11.48, 1.06], [11.67, 7.7, 1.19], [10.28, 6.85, 5.96], [1.6, 13.95, 12.47]], "Ge": [[7.29, 3.19, 2.56], [1.63, 9.17, 1.16], [6.16, 0.66, 8.66], [12.81, 4.01, 10.1], [6.93, 4.19, 10.08]], "Se": [[10.79, 4.97, 4.48], [0.78, 10.58, 11.25], [4.71, 8.99, 4.54], [7.41, 8.89, 11.88], [1.47, 11.56, 1.17], [6.44, 5.41, 2.68], [12.01, 4.45, 0.17], [12.83, 0.08, 11.29], [0.59, 8.29, 3.12], [2.54, 0.2, 0.26], [8.57, 7.93, 4.58], [9.99, 12.78, 12.74], [11.14, 9.65, 2.55], [9.57, 6.51, 1.33], [13.91, 1.19, 2.12], [3.44, 6.38, 0.56], [5.53, 9.51, 6.68], [11.23, 8.51, 13.36], [10.43, 4.96, 12.9], [11.1, 13.13, 6.24], [3.26, 3.09, 12.68], [13.78, 13.46, 13.23], [1.36, 0.41, 6.82], [12.89, 1.97, 8.81], [2.62, 1.25, 3.85], [11.84, 0.9, 1.02], [8.82, 5.53, 9.52], [14.36, 3.77, 11.87], [12.59, 10.38, 13.58], [8.38, 14.14, 8.45], [5.56, 1.87, 1.58], [7.02, 6.19, 4.86], [7.14, 2.96, 12.06], [12.53, 9.58, 7.2], [12.88, 5.38, 3.54], [12.36, 7.95, 5.49], [2.63, 2.13, 9.69], [10.76, 3.38, 11.18], [2.09, 2.59, 7.43], [6.59, 11.25, 2.37], [6.44, 2.96, 8.1], [11.21, 13.88, 4.0], [5.91, 12.04, 13.22], [1.27, 10.14, 4.42], [5.01, 14.01, 6.8], [8.27, 11.61, 4.01], [3.58, 5.5, 7.56], [12.44, 12.58, 9.94], [0.2, 11.79, 9.3], [12.81, 5.98, 8.86], [0.87, 5.73, 8.11], [3.95, 8.59, 1.2], [12.93, 11.64, 6.17], [1.22, 7.67, 9.56], [4.17, 2.77, 4.98], [7.96, 8.2, 1.16], [5.23, 5.67, 10.87], [8.09, 2.6, 4.72], [4.59, 11.14, 3.57], [3.45, 8.27, 9.53], [2.51, 6.9, 12.86], [13.07, 2.23, 5.22], [11.59, 2.66, 6.99], [9.31, 8.77, 8.27], [9.23, 11.33, 0.09], [6.88, 7.39, 13.6], [0.2, 11.8, 3.18], [7.61, 0.3, 4.7], [7.7, 11.97, 7.91], [5.47, 10.19, 11.81], [5.17, 0.06, 10.71], [14.32, 4.2, 5.05], [2.98, 13.43, 7.85], [1.1, 2.04, 0.55], [8.49, 0.21, 12.68], [8.81, 10.64, 9.59], [7.52, 7.21, 8.35], [3.69, 5.17, 5.33], [2.58, 11.7, 12.24], [8.83, 2.66, 0.82], [3.71, 10.09, 8.02], [0.6, 8.09, 13.63]]}}, "density": {"method": "The volume that VASP's r²SCAN+rVV10 gave after the learned potential's quench.", "known_error": "It was about 4% under the measured density in 32 chalcogenide glasses and films.", "g_per_cm3": 4.25}, "thermal_conductivity": {"method": "Calculated by the harmonic theory of Allen and Feldman, in r²SCAN+rVV10 without spin, by our plane-wave PAW DFT code. That relaxed the cell's atoms again at its volume, to 0.003 eV/Å, and found its force constants by perturbation theory, at 300 eV and Γ. They were interpolated to 4×4×4 wavevectors, with the long-ranged forces of the Born charges. A mode's diffusivity sums its couplings to the others by the heat flux, and we gave that sum's delta function a Gaussian's standard deviation of 0.37 meV, which is four spacings of the lower half of the modes. The modes have Bose–Einstein statistics, and the structure is frozen at every temperature. Anharmonicity, the long free paths of sound waves, any electrons' heat and a film's interfaces are left out.", "known_error": "It usually reads low, and it failed its check on changes. For about 35 chalcogenide glasses and films at room temperature, it gave a median of about 0.75 of the measured value, and 0.6 to 1.15 for eight in ten. Most bulk selenides read about 0.7, as did Ge₂Sb₂Te₅, the best-measured film, while one laboratory's films and two Te-rich glasses mostly read high. It followed the changes among bulk Ge–Ga–Se glasses, but among like tellurides it did worse than assuming none. Other temperatures are unchecked, and many such glasses soften or crystallise below 600 K.", "at_300_k_w_per_m_k": 0.137, "along_x_y_and_z_at_300_k_w_per_m_k": [0.126, 0.157, 0.129], "by_temperature_w_per_m_k": {"100 K": 0.126, "150 K": 0.133, "200 K": 0.135, "250 K": 0.137, "300 K": 0.137, "400 K": 0.138, "500 K": 0.139, "600 K": 0.139}}, "dielectric_response": {"method": "Perturbation theory in r²SCAN+rVV10 by our DFT code, on one shifted k-point, with the ions' part from the harmonic modes at Γ. One soft mode can dominate that part in a cell.", "known_error": "These weren't checked against measurements, and defect levels in a quenched cell's gap can inflate them. In 99 chalcogenide cells the electronic constant was a median 6% above that of a method in VASP, and the static one 9%.", "electronic_dielectric_constant": 7.3, "static_dielectric_constant": 9.23, "mean_born_charges_e": {"As": 1.64, "Ge": 2.32, "Se": -0.34}}, "run_times": ["r²SCAN+rVV10 relaxation, perturbation theory with a field and Allen–Feldman sums in our DFT code (97 atoms): 1,108 s on 16 vCPUs (AMD EPYC)."]}